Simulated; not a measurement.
{"formula": "SrNiGe", "space_group": "P2_13", "property": "band gap", "method": {"name": "HSE06, without phonons or spin–orbit coupling", "program": "dft", "known_error": "In our tests HSE06 closed several narrow gaps, of up to 0.3 eV, and an optical one of 0.75 eV. A zero can also be false where the real crystal has a lower symmetry."}, "values": {"band_gap_eV": 0.0}, "structure": {"cell": {"a": 6.389}, "sites": [["Sr", "4a", 0.1106, 0.1106, 0.1106], ["Ni", "4a", 0.8403, 0.8403, 0.8403], ["Ge", "4a", 0.4072, 0.4072, 0.4072]], "relaxed_in": "r²SCAN", "starting_structure": "a calculated one from the Alexandria database"}, "ground_state": {"method": "r²SCAN", "program": "dft", "energy_above_hull_meV_per_atom": 0, "band_gap_eV": 0.0, "magnetic_order": "none"}, "run_times": {"this_property": ["HSE06 single point with band energies (12 atoms, 54 k-points, bands at 2 k-points): 25 s on 16 vCPUs (AMD EPYC)."]}}